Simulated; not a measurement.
{"formula": "K2ZnTe2", "space_group": "Ibam", "property": "Seebeck coefficient against doping and temperature", "of": {"carriers": "holes"}, "method": {"name": "Boltzmann equation at a constant relaxation time, on r²SCAN's bands with spin–orbit coupling and without rVV10", "program": "The DFT code and BoltzTraP2 26.3.1", "known_error": "In our only tests with gaps over 1 eV in r²SCAN, on three oxides and TiCoSb, whose gaps reach 2.2 eV, it fell short of all 14 measured coefficients, typically by a third."}, "notes": ["BoltzTraP2 interpolated the bands from 105 k-points that symmetry leaves distinct, and misses further points near the edges by about 1 meV.", "Each mass is that of one parabolic band with as many holes and the same conductivity or Seebeck coefficient.", "The values without an axis are for grains of all orientations side by side.", "While one sign of carrier conducts, the coefficient depends on how the relaxation time changes with energy, and not on its length. The second set of values has scattering in proportion to the density of states, which in doped crystals missed measurements by more, nearly always falling short, and sometimes had the wrong sign.", "The highest power factor is sought among the dopings of 10¹⁷ to 10²¹ per cm³ that give the coefficient the carriers' own sign, and leave the Fermi level within 0.5 eV of the gap.", "Doping only moves the Fermi level in the static crystal's bands, which is crude at 10²¹ per cm³. Phonon drag and polarons are left out, and whether the crystal can be so doped or so heated isn't calculated.", "The remaining notes are on the crystal's structure and ground state.", "The gap in r²SCAN+rVV10 is typically 20 to 30% too narrow, by our tests.", "With spin–orbit coupling a gap in r²SCAN+rVV10 is usually too narrow, so it needn't be nearer the real one than the gap without."], "structure": {"cell": {"a": 7.217, "b": 13.979, "c": 6.883}, "sites": [["K", "8j", 0.1841, 0.359, 0], ["Zn", "4a", 0, 0, 0.25], ["Te", "8j", 0.1959, 0.1076, 0]], "relaxed_in": "r²SCAN+rVV10", "starting_structure": "a calculated one from the Materials Project"}, "values": {"net_doping_per_cm3": [1e+18, 1e+19, 1e+20, 1e+21], "seebeck_coefficient_microvolt_per_K": {"300 K": [558, 363, 189, 64], "600 K": [669, 471, 278, 105], "900 K": [717, 519, 322, 133]}, "seebeck_coefficient_with_scattering_by_density_of_states_microvolt_per_K": {"300 K": [462, 269, 111, 19], "600 K": [584, 387, 199, 48], "900 K": [647, 449, 255, 78]}, "seebeck_coefficient_by_axis_microvolt_per_K": {"a": {"300 K": [546, 351, 181, 65], "600 K": [663, 465, 274, 103], "900 K": [711, 513, 316, 126]}, "b": {"300 K": [544, 349, 176, 48], "600 K": [649, 451, 258, 86], "900 K": [697, 499, 302, 113]}, "c": {"300 K": [607, 410, 222, 78], "600 K": [701, 502, 306, 124], "900 K": [744, 545, 348, 156]}}, "conductivity_over_relaxation_time_1e18_per_ohm_m_s": {"300 K": [0.019, 0.18, 1.7, 14], "600 K": [0.015, 0.15, 1.4, 12], "900 K": [0.012, 0.12, 1.1, 9.2]}, "conductivity_over_relaxation_time_by_axis_1e18_per_ohm_m_s": {"a": {"300 K": [0.023, 0.22, 2.0, 15], "600 K": [0.017, 0.17, 1.6, 13], "900 K": [0.013, 0.13, 1.2, 9.8]}, "b": {"300 K": [0.022, 0.22, 1.9, 12], "600 K": [0.015, 0.15, 1.4, 10], "900 K": [0.011, 0.11, 1.0, 7.7]}, "c": {"300 K": [0.012, 0.12, 1.3, 14], "600 K": [0.013, 0.13, 1.3, 12], "900 K": [0.011, 0.11, 1.1, 10]}}, "fermi_level_below_the_valence_band_top_eV": {"300 K": [-0.1, -0.04, 0.03, 0.17], "600 K": [-0.27, -0.15, -0.02, 0.14], "900 K": [-0.47, -0.29, -0.11, 0.11]}, "conductivity_mass_in_electron_masses": {"300 K": [1.5, 1.5, 1.6, 2.1], "600 K": [1.9, 1.9, 2.0, 2.4], "900 K": [2.4, 2.4, 2.5, 3.1]}, "seebeck_mass_in_electron_masses": {"300 K": [1.6, 1.7, 1.9, 2.2], "600 K": [1.9, 2.0, 2.0, 1.9], "900 K": [1.9, 1.9, 1.9, 1.7]}, "highest_power_factor_over_relaxation_time_1e10_W_per_m_K2_s": {"300 K": 7.2, "600 K": 16, "900 K": 18}, "doping_at_that_power_factor_per_cm3": {"300 K": 3e+20, "600 K": 4e+20, "900 K": 5e+20}, "seebeck_coefficient_at_that_power_factor_microvolt_per_K": {"300 K": 120, "600 K": 163, "900 K": 186}, "gap_of_these_bands_eV": 2.14}, "ground_state": {"method": "r²SCAN+rVV10", "program": "dft", "energy_above_hull_meV_per_atom": 0, "magnetic_order": "none"}, "notes_on_the_results": {"notes": ["The bands have a gap of 2.14 eV, against a gap of 2.37 eV without spin–orbit coupling.", "Within 0.3 eV of their top, the valence bands have maxima at Γ (one valley) and at Γ (one valley, 0.05 eV lower)."]}, "run_times": {"this_property": ["r²SCAN single point, 2 runs (10 atoms): 7 s (32 k-points) and 10 s (135 k-points) on 4 vCPUs (AMD EPYC).", "r²SCAN single point with band energies, 2 runs (10 atoms, 32 k-points): 11 s (bands at 16 k-points) and 20 s (bands at 61 k-points) on 4 vCPUs (AMD EPYC).", "r²SCAN+SOC single point with band energies, 3 runs (10 atoms, 32 k-points): from 4 s (bands at 4 k-points) to 36 s (bands at 111 k-points) on 16 vCPUs, summing to 57 s.", "BoltzTraP2, band interpolation and Boltzmann transport (10 atoms, 8 bands, 105 irreducible k-points): 3 s on 4 vCPUs (AMD EPYC).", "BoltzTraP2, band interpolation and search for valleys (10 atoms, 8 bands, 105 irreducible k-points): 2 s on 4 vCPUs (AMD EPYC).", "Together these used 19 vCPU-minutes."]}}